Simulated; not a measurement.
{"formula": "C19H13N", "space_group": "P-1", "property": "spin–orbit splittings at the band edges", "method": {"name": "r²SCAN with spin–orbit coupling", "program": "dft", "known_error": "In our tests on 11 semiconductors with no atom heavier than tellurium, r²SCAN's split-off energies were typically 5% under the measured ones (in Carrier and Wei, arXiv:cond-mat/0403409), while its gaps are usually too narrow, and its spin splittings have had only one test against measurement (Sakano et al., arXiv:1205.3005)."}, "notes": ["The bands, and so the gap, were made self-consistent with spin–orbit coupling, with no atom moved.", "The crystal has an inversion, which with time reversal keeps every level twofold, so no band's spins are split.", "Coordinates of k are in the reciprocal axes of the conventional cell.", "The remaining notes are on the crystal's structure and ground state.", "In a crystal of molecules, the gap in r²SCAN+rVV10 was typically 35 to 45% narrower than by G₀W₀ in our tests."], "structure": {"cell": {"a": 6.109, "b": 9.875, "c": 10.691, "alpha": 104.46, "beta": 105.44, "gamma": 89.99}, "sites": [["C", "2i", 0.0082, 0.3055, 0.3712], ["C", "2i", 0.0534, 0.6992, 0.7666], ["C", "2i", 0.0578, 0.751, 0.4276], ["C", "2i", 0.091, 0.2684, 0.8496], ["C", "2i", 0.1068, 0.6657, 0.2005], ["C", "2i", 0.1352, 0.1874, 0.6259], ["C", "2i", 0.1277, 0.7596, 0.5734], ["C", "2i", 0.1831, 0.675, 0.341], ["C", "2i", 0.2089, 0.1964, 0.7644], ["C", "2i", 0.2295, 0.5888, 0.1145], ["C", "2i", 0.2537, 0.7693, 0.85], ["C", "2i", 0.2642, 0.0222, 0.178], ["C", "2i", 0.3456, 0.0272, 0.3158], ["C", "2i", 0.3348, 0.835, 0.6587], ["C", "2i", 0.3781, 0.6054, 0.3882], ["C", "2i", 0.3925, 0.0896, 0.1216], ["C", "2i", 0.3984, 0.8376, 0.798], ["C", "2i", 0.4176, 0.5222, 0.1638], ["C", "2i", 0.4923, 0.5305, 0.3021], ["H", "2i", 0.0596, 0.3539, 0.1951], ["H", "2i", 0.103, 0.9652, 0.1197], ["H", "2i", 0.1481, 0.2777, 0.9569], ["H", "2i", 0.166, 0.3624, 0.4359], ["H", "2i", 0.1689, 0.5809, 0.0077], ["H", "2i", 0.2331, 0.1312, 0.5609], ["H", "2i", 0.2498, 0.9711, 0.3619], ["H", "2i", 0.3044, 0.7737, 0.9564], ["H", "2i", 0.3625, 0.1473, 0.8028], ["H", "2i", 0.338, 0.0867, 0.0156], ["H", "2i", 0.3572, 0.5214, 0.6601], ["H", "2i", 0.4375, 0.6126, 0.4947], ["H", "2i", 0.5096, 0.4629, 0.097], ["N", "2i", 0.4634, 0.9037, 0.6048]], "relaxed_in": "r²SCAN+rVV10", "starting_structure": "a measured one from the Crystallography Open Database"}, "values": {"r²SCAN_gap_without_the_coupling_eV": 2.63, "r²SCAN_gap_with_the_coupling_eV": 2.63, "valence_top_at": "zone-boundary point k = (0.5, −0.5, 0)", "conduction_bottom_at": "Γ", "valence_spin_splitting_meV": 0, "valence_spin_splitting_coefficient_α_eV_Å": 0, "conduction_spin_splitting_meV": 0, "conduction_spin_splitting_coefficient_α_eV_Å": 0}, "ground_state": {"method": "r²SCAN+rVV10", "program": "dft", "energy_above_hull_meV_per_atom": 168, "magnetic_order": "none"}, "notes_on_the_results": {"notes": ["Without the coupling, neither edge is a threefold level that lies clear of the other bands, so no split-off energy is given."]}, "run_times": {"this_property": ["r²SCAN single point, 2 runs (66 atoms): 9 s (16 k-points) and 25 s (60 k-points) on 16 vCPUs (Intel Xeon).", "r²SCAN single point with band energies, 3 runs (66 atoms, 16 k-points): from 18 s (bands at 15 k-points) to 30 s (bands at 92 k-points) on 16 vCPUs (Intel Xeon), summing to 72 s.", "r²SCAN+SOC single point with band energies (66 atoms, 16 k-points, with a search for the band edges over many further k-points): 34 s on 16 vCPUs (Intel Xeon).", "Together these used 37 vCPU-minutes."]}}